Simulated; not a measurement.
{"formula": "Y3Au4Zn2", "space_group": "Amm2", "property": "optical response and colour of a metal", "method": {"name": "r²SCAN", "program": "dft", "known_error": "In our tests on 21 metals, its reflectance near 633 nm missed the measured one by 4 percentage points in the median, but by 19 to 28 in copper, TiN and AuAl₂, and in an earlier test by 38 in VN."}, "notes": ["The spectrum is that of independent particles, without local fields or spin–orbit coupling. The free electrons' damping isn't calculated, but taken as 0.1 eV. The transitions between bands are smeared by 0.1 eV, and their lifetimes, which would smooth peaks and dips, are left out.", "A reflectance is a flat surface's at normal incidence, and the colour is that of its mirror reflection in daylight. They and ε are means over polarisations. The film is free-standing and has that mean ε, and the sunlight is AM1.5G. The sphere is far smaller than the wavelength, and a value for a range is a mean over photon energy. The dip is the lowest clear local minimum from 390 to 750 nm, and its place is only rough.", "r²SCAN puts the filled d bands of Au too high, so any transitions from them begin too low, in a true metal by some tenths of an eV.", "The lowest plasmon is taken as the first energy at which ε₁ rises through zero with an ε₂ under 2, or under 5 if that zero is sharp. The strongest peak of energy loss can lie far higher. Over 8 eV ε₁ often grazes zero, so the plasmon can be many eV wide, and another zero could have counted. Its energy hasn't been tested against measurement."], "structure": {"cell": {"a": 3.839, "b": 12.803, "c": 7.619}, "sites": [["Y", "2a", 0, 0, 0], ["Y", "4d", 0, 0.1915, 0.3801], ["Au", "2a", 0, 0, 0.6127], ["Au", "2b", 0.5, 0, 0.3203], ["Au", "4e", 0.5, 0.1754, 0.0734], ["Zn", "4e", 0.5, 0.1287, 0.7185]], "relaxed_in": "r²SCAN", "starting_structure": "a calculated one from the Materials Project"}, "values": {"unscreened_plasma_energy_of_free_electrons_eV": 4.3, "least_unscreened_plasma_energy_over_polarisations_eV": 3.79, "polarisation_of_plasmon_and_onset": "along a", "lowest_plasmon_eV": 11.99, "interband_onset_eV": null, "reflectance_percent": {"450 nm": 54, "550 nm": 58, "633 nm": 46, "650 nm": 46}, "permittivity_at_633_nm": {"ε1": 2.4, "ε2": 15}, "dip_in_reflectance": {"wavelength_nm": 650, "reflectance_percent": 46}, "interband_ε2": {"0.5 eV": 94, "0.75 eV": 44, "1 eV": 32, "1.25 eV": 21, "1.5 eV": 16, "2 eV": 16, "3 eV": 9.0, "5 eV": 7.0}, "colour_CIELAB": {"L*": 80, "a*": -9, "b*": 1, "C*": 9}, "sunlight_absorbed_by_an_opaque_piece_percent": 38, "daylight_through_a_10_nm_film_percent": 24, "width_of_hyperbolic_range_eV": 0.0, "absorption_of_a_small_sphere_in_water_um2_per_um3": {"400 to 700 nm": 21, "700 to 1350 nm": 6.5}, "mean_interband_ε2_from_800_to_2500_nm": 36}, "ground_state": {"method": "r²SCAN", "program": "dft", "energy_above_hull_meV_per_atom": 9, "magnetic_order": "none"}, "notes_on_the_results": {"notes": ["The free electrons' plasma energy is 4.30 eV (5.0 along a, 4.0 along b and 3.8 along c). The plasmon is given for light polarised along a, where the crystal conducts best. That polarisation's ε₁ first rises through zero at 3.34 eV, but with an ε₂ of 6.2 that is too damped to count as a plasmon. The lowest zero that is sharp, or has little loss, is the plasmon at 11.99 eV.", "Up to 8 eV, the mean ε₂ of the transitions between bands has a local peak of 20 at 2.2 eV. For light polarised along a, the ε₂ of the transitions between bands is already over 1 at 0.3 eV, the lowest energy that is looked at, so no onset is given. A clear window, in which it stays under 1 just above the plasmon, is looked for only where the plasmon lies under 5 eV.", "At 633 nm, by axis, ε is −0.69 + 13i along a, 3.8 + 17i along b and 4.2 + 14i along c. Depending on the polarisation, it reflects 47% along a, 47% along b and 44% along c, a contrast of 3 points.", "Between 0.5 and 5 eV, a small sphere of it in water absorbs with its most prominent peak at 1.82 eV, where its cross-section for each volume is 16 μm² per μm³ and ε is −5.2 + 9.2i for the polarisation that absorbs most. By 5 eV that cross-section has risen further, to 62. The sphere's plasmon needs ε₁ near −3.5 and a small ε₂.", "From 4.13 eV to 5.10 eV, ε₁ is negative for one polarisation and positive for another, and that is the widest of several such stretches. But to count as hyperbolic it has to be larger in size than ε₂ in both, and no such range is 0.05 eV wide. Within that stretch it comes nearest at 4.25 eV, where ε is 0.00 + 6.7i along a, 0.56 + 5.9i along b and −0.58 + 6.1i along c."]}, "run_times": {"this_property": ["r²SCAN single point with independent-particle optics (9 atoms, 360 k-points, 69 empty bands, k·p interpolation between the k-points): 68 min on 4 vCPUs (AMD EPYC)."]}}